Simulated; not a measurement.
{"formula": "CoNi2Cu", "space_group": "P4/mmm", "property": "orbital make-up of the electronic states", "method": {"name": "r²SCAN, with Löwdin's projections of the states", "program": "our DFT code", "known_error": "In our tests on 61 crystals, our DFT code and VASP agreed within 0.05 eV on a centre and 1 point on a share nine times in ten, but another choice of orbitals often changes a share by 10 to 60% of itself, and typically moves a centre by 0.1 eV, or by 0.3 for an early metal's d and 0.7 for a metal's p."}, "notes": ["Our DFT code projects the states on free atoms' orbitals, made orthogonal by Löwdin's method, and our own script averages over energy, so counts and shares are approximate.", "A shell's centre is the mean energy of the middle 80% of its filled states, over all its element's atoms, and its marks are the means around their 10% and 90% points. Its count includes its share of the bonds, so a formally empty shell has one too.", "Energies are from the Fermi level, and states are counted down to −12 eV. A shell may have gaps between its marks, so its centre is a mean and needn't be a level. Weight in a distant band can pull a mark far out, and the centre too.", "Densities of states are of both spins, and are converged to about 5%, except beside narrow peaks and in dips. Those at the Fermi level are averaged over about 0.1 eV, so beside a steep edge they take in its tail.", "The rest of the states lies in shells that aren't named, such as most elements' outer s, or in no orbital, as between the atoms. Most metals' empty p shells aren't projected on, so their neighbours' counts and shares take in part of that weight.", "The remaining notes are on the crystal's structure and ground state.", "r²SCAN puts the magnetic metals Cr, Fe and Co too low in energy beside many of their compounds, so one that has been made can seem unstable, most of all where that element is among its competing phases.", "r²SCAN can give a metal moments that are too large, or that the real one lacks, and can choose the wrong order."], "structure": {"cell": {"a": 2.483, "c": 6.981}, "sites": [["Co", "1a", 0, 0, 0], ["Ni", "2h", 0.5, 0.5, 0.2433], ["Cu", "1b", 0, 0, 0.5]], "relaxed_in": "r²SCAN", "starting_structure": "a calculated one from the Alexandria database"}, "values": {"filled_shells": {"Co 3d": {"electrons_per_atom": 7.7, "centre_eV": -3.07, "lower_mark_eV": -5.1, "upper_mark_eV": -0.9}, "Ni 3d": {"electrons_per_atom": 8.9, "centre_eV": -2.12, "lower_mark_eV": -4.2, "upper_mark_eV": -0.7}, "Cu 3d": {"electrons_per_atom": 9.8, "centre_eV": -3.0, "lower_mark_eV": -4.5, "upper_mark_eV": -1.4}}, "states_at_the_fermi_level_per_eV_per_atom": 0.74, "mean_states_per_eV_per_atom_in_ranges_from_the_fermi_level": {"−1.5 to 0 eV": 1.63, "−0.3 to 0 eV": 0.74, "0 to 0.3 eV": 0.68, "0 to 1.5 eV": 0.69}, "shares_at_the_fermi_level_percent": {"Ni 3d": 46, "Co 3d": 35, "Cu 3d": 6, "the rest": 14}, "states_at_the_fermi_level_per_eV_per_atom_of_its_element": {"Co 3d": 1.03, "Ni 3d": 0.68, "Cu 3d": 0.17}}, "ground_state": {"method": "r²SCAN", "program": "our DFT code", "energy_above_hull_meV_per_atom": 35, "magnetic_order": "ferromagnetic"}, "notes_on_the_results": {"notes": ["Within 1.5 eV of the Fermi level the density of states, per eV and atom and averaged over about 0.1 eV, is highest (2.65) at −1.45 eV. Within 1.5 eV of the Fermi level it is lowest (0.33) at the upper end of that range."]}, "run_times": {"this_property": ["Our DFT code, r²SCAN single point with density of states (4 atoms, 980 k-points, 6,760-point k-mesh for the density of states, spin-polarised): 67 s on 4 vCPUs (AMD EPYC)."]}}